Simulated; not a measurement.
{"formula": "C12H24MnN10O10", "space_group": "P-1", "property": "magnetic ordering temperature, exchange couplings and magnons", "method": {"name": "r²SCAN+rVV10 fit to collinear orders' energies, with a classical Monte Carlo", "program": "The DFT code and UppASD 6.0.2", "known_error": "On insulators in our tests, it came within a quarter of the measured ordering temperature for 8 of 17, and was mostly too high."}, "notes": ["These values belong to the calculated collinear order, which may well not be the real one, and another order would have others.", "The couplings are from the energies of collinear orders, with the relaxed crystal held. 14 runs were made, in cells of up to 114 atoms. The k-meshes have 12 points.", "The remaining notes are on the crystal's structure and ground state.", "Without a U, the gap in r²SCAN+rVV10 of a compound with moments on an open d shell can be several times too narrow.", "r²SCAN+rVV10 can choose the wrong magnetic order, or give one to a crystal that really has none."], "caution": "The crystal's structure or ground state is in some doubt; see the notes after the results.", "structure": {"cell": {"a": 7.588, "b": 7.551, "c": 9.66, "alpha": 77.11, "beta": 82.38, "gamma": 66.09}, "sites": [["Mn", "1a", 0, 0, 0], ["C", "2i", 0.1194, 0.5201, 0.7584], ["C", "2i", 0.2135, 0.5237, 0.5063], ["C", "2i", 0.2849, 0.0068, 0.3707], ["C", "2i", 0.355, 0.4279, 0.406], ["C", "2i", 0.4171, 0.2587, 0.6905], ["C", "2i", 0.4863, 0.7426, 0.5517], ["O", "2i", 0.0708, 0.0835, 0.7735], ["O", "2i", 0.0674, 0.675, 0.4792], ["O", "2i", 0.2152, 0.7072, 0.011], ["O", "2i", 0.2225, 0.095, 0.0437], ["O", "2i", 0.4464, 0.1871, 0.8174], ["N", "2i", 0.2563, 0.4294, 0.6475], ["N", "2i", 0.3686, 0.4718, 0.2621], ["N", "2i", 0.3796, 0.8006, 0.667], ["N", "2i", 0.4555, 0.8288, 0.4123], ["N", "2i", 0.4732, 0.6658, 0.7786], ["H", "2i", 0.0016, 0.1857, 0.6953], ["H", "2i", -0.0043, 0.4783, 0.7708], ["H", "2i", 0.0708, 0.6792, 0.727], ["H", "2i", 0.1799, 0.9851, 0.7273], ["H", "2i", 0.1796, 0.9711, 0.3284], ["H", "2i", 0.1913, 0.4726, 0.8578], ["H", "2i", 0.221, 0.0716, 0.464], ["H", "2i", 0.2662, 0.6311, 0.1044], ["H", "2i", 0.2826, 0.1453, 0.9567], ["H", "2i", 0.3244, 0.6816, 0.9399], ["H", "2i", 0.3311, 0.9925, 0.096], ["H", "2i", 0.3262, 0.1104, 0.2898]], "relaxed_in": "r²SCAN+rVV10", "starting_structure": "a measured one from the Crystallography Open Database"}, "values": {"curie_temperature_K": null}, "ground_state": {"method": "r²SCAN+rVV10", "program": "dft", "energy_above_hull_meV_per_atom": 164, "magnetic_order": "ferromagnetic", "kind_of_order_is_decided_in_this_method": false}, "notes_on_the_results": {"notes": ["They are fitted to E = −Σ J e·e over pairs of unit vectors, so a positive J favours parallel spins. There are 4 couplings, out to 9.7 Å, which take in those of longer bonds. Of the couplings, 1 is too small to tell from none, and taken as none. The fit misses the energies by 0.00 meV per spin, where those energies span 0.02 meV per spin. The spins are Mn 5.0 μB, by the orders' net moments.", "No coupling reaches 0.01 meV, so its spins are as good as free, and there are no values.", "The remaining notes are on the crystal's structure and ground state.", "Its volume ends 8% smaller and its cell's b ends 7% shorter than in the measured structure from which it began. The calculation leaves out thermal and zero-point expansion.", "The magnetic order is undecided, since the lowest states are too close to rank with confidence. The spins lie 7.6 Å or more apart and hardly couple, so they would be paramagnetic at all but the lowest temperatures."]}, "run_times": {"this_property": ["r²SCAN+rVV10 single point, 14 runs (114 atoms, 12 k-points, spin-polarised): 14 to 45 s each on 16 vCPUs, summing to 6.7 min."]}}